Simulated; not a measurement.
{"formula": "Rb3Ge2Br7", "space_group": "P2_1/c", "property": "Bader charges", "method": {"name": "r²SCAN+rVV10, with Bader's analysis of the density", "program": "our DFT code", "known_error": "In our tests on over 100 crystals, our DFT code's and VASP's mean charges of an element differed by 0.01 e in the median, and by about 0.3 e at most, in perchlorates, where our DFT code's match a calculation with all the electrons."}, "notes": ["Sites are numbered by element in the order of the structure's list, and are given only where an element's atoms differ by 0.05 e or more.", "A Bader charge is not an oxidation state: in a salt it's usually smaller, and in an alloy it also counts how the atoms share the space.", "Our own script averages the atoms' charges, and gives any maximum of the density on a bond between two like atoms of a non-metal or metalloid to those atoms.", "The remaining notes are on the crystal's structure and ground state.", "The gap of a halide in r²SCAN+rVV10 is typically 25 to 35% too narrow, by our tests."], "values": {"mean_charges_e": {"Rb": 0.85, "Ge": 0.98, "Br": -0.64}, "charges_of_unlike_sites_e": {"Br1": -0.65, "Br2": -0.62, "Br3": -0.62, "Br4": -0.6, "Br5": -0.73, "Br6": -0.66, "Br7": -0.62}, "mean_basin_volumes_Å3": {"Rb": 27.9, "Ge": 20.4, "Br": 39.1}}, "structure": {"cell": {"a": 9.965, "b": 12.609, "c": 13.091, "beta": 101.09}, "sites": [["Rb", "4e", 0.0507, 0.1773, 0.4667], ["Rb", "4e", 0.2796, 0.6828, 0.3615], ["Rb", "4e", 0.3868, 0.1932, 0.8119], ["Ge", "4e", 0.1766, 0.0081, 0.1461], ["Ge", "4e", 0.3602, 0.5454, 0.0717], ["Br", "4e", 0.0831, 0.1888, 0.2004], ["Br", "4e", 0.1623, 0.0585, 0.9557], ["Br", "4e", 0.1774, 0.006, 0.6731], ["Br", "4e", 0.1985, 0.5565, 0.8981], ["Br", "4e", 0.2748, 0.7264, 0.614], ["Br", "4e", 0.412, 0.1624, 0.5473], ["Br", "4e", 0.4296, 0.0558, 0.1955]], "relaxed_in": "r²SCAN+rVV10", "starting_structure": "a measured one from the Crystallography Open Database"}, "ground_state": {"method": "r²SCAN+rVV10", "program": "our DFT code", "energy_above_hull_meV_per_atom": 0, "magnetic_order": "none"}, "run_times": {"this_property": ["Our DFT code, r²SCAN+rVV10 single point with Bader charges (48 atoms, 24 k-points): 53 s on 16 vCPUs (AMD EPYC)."]}}